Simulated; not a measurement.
{"formula": "C9H6IN", "space_group": "P2_1/c", "property": "band gap", "method": {"name": "HSE06, without phonons or spin–orbit coupling, but for the values that name the coupling", "program": "dft", "known_error": ""}, "notes": ["The change that spin–orbit coupling makes to the gap is from HSE06 made self-consistent with it."], "structure": {"cell": {"a": 14.077, "b": 4.169, "c": 15.346, "beta": 119.94}, "sites": [["C", "4e", 0.0639, 0.2102, 0.1215], ["C", "4e", 0.0812, 0.1253, 0.2171], ["C", "4e", 0.1401, 0.1101, 0.6122], ["C", "4e", 0.173, 0.2292, 0.3024], ["C", "4e", 0.236, 0.499, 0.1983], ["C", "4e", 0.2517, 0.0792, 0.7956], ["C", "4e", 0.3193, 0.6847, 0.1963], ["C", "4e", 0.4081, 0.7182, 0.7852], ["C", "4e", 0.4141, 0.6954, 0.3765], ["H", "4e", -0.01, 0.1298, 0.0552], ["H", "4e", 0.0214, -0.0225, 0.2229], ["H", "4e", 0.128, 0.0503, 0.5386], ["H", "4e", 0.188, 0.1665, 0.3768], ["H", "4e", 0.4734, 0.5759, 0.787], ["H", "4e", 0.4845, 0.7273, 0.947], ["N", "4e", 0.3398, 0.522, 0.3828], ["I", "4e", 0.3143, 0.6828, 0.5613]], "relaxed_in": "r²SCAN+rVV10", "starting_structure": "a measured one from the Crystallography Open Database"}, "values": {"band_gap_eV": 3.19, "gap_type": "direct", "valence_top_at": "Γ", "conduction_bottom_at": "Γ", "least_direct_gap_eV": 3.19, "band_gap_with_spin_orbit_eV": 3.15, "least_direct_gap_with_spin_orbit_eV": 3.15}, "ground_state": {"method": "r²SCAN+rVV10", "program": "dft", "energy_above_hull_meV_per_atom": 277, "band_gap_eV": 2.52, "band_gap_with_spin_orbit_eV": 2.48, "magnetic_order": "none"}, "notes_on_the_results": {"notes": ["The remaining notes are on the crystal's structure and ground state.", "Its volume ends 6% smaller than in the measured structure from which it began. The calculation leaves out thermal and zero-point expansion."]}, "run_times": {"this_property": ["HSE06 single point with band energies (68 atoms, 18 k-points, bands at 7 k-points): 89 s on 32 vCPUs (Intel Xeon).", "HSE06 single point (68 atoms, 8 k-points): 41 s on 32 vCPUs (Intel Xeon).", "HSE06+SOC single point (68 atoms, 8 k-points): 3.4 min on 32 vCPUs (Intel Xeon).", "Together these used 3.0 vCPU-hours."]}}